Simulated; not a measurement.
{"formula": "Sr2Ge3O8", "space_group": "C2/m", "property": "large polarons", "method": {"name": "r²SCAN, by Fröhlich's model and Feynman's solution of it, from the band masses, the Born charges and the vibrations at Γ", "program": "dft", "known_error": "In our tests on six simple semiconductors and halides, the electrons' coupling lay within 20% of the value that follows from measurements in five (listed by Devreese, arXiv:cond-mat/0004497) and was half of it in CuCl (whose measured phonon we took from memory), and holes, edges of d or f bands and compounds of Pb, Bi or Po weren't tested."}, "notes": ["Masses are in electron masses, at the polar phonons' energy from each band edge, and α is the Fröhlich coupling. The model leaves out short-range forces, which can trap a carrier whatever its α.", "Here k is in the reciprocal vectors of the cell that is given.", "The remaining notes are on the crystal's structure and ground state.", "The gap in r²SCAN is typically 20 to 30% too narrow, by our tests."], "caution": "Some of these results are doubtful; see the notes after them.", "structure": {"cell": {"a": 11.768, "b": 5.973, "c": 4.969, "beta": 109.83}, "sites": [["Sr", "4i", 0.2778, 0, 0.8312], ["Ge", "2a", 0, 0, 0], ["Ge", "4h", 0, 0.2639, 0.5], ["O", "4i", 0.0936, 0, 0.3969], ["O", "4i", 0.3983, 0, 0.5256], ["O", "8j", 0.0904, 0.218, 0.8828]], "relaxed_in": "r²SCAN", "starting_structure": "a calculated one from the Alexandria database"}, "values": {"electron_frohlich_coupling": 1.85, "electron_polaron_binding_meV": 124, "electron_polaron_mass_m_e": 0.54, "hole_frohlich_coupling": null, "hole_polaron_binding_meV": null, "hole_polaron_mass_m_e": null, "mean_longitudinal_polar_phonon_meV": 66}, "ground_state": {"method": "r²SCAN", "program": "dft", "energy_above_hull_meV_per_atom": 51, "magnetic_order": "none"}, "notes_on_the_results": {"notes": ["ε∞ is 3.41 and ε₀ is 11.4, and 1/ε∞ − 1/ε₀, as a mean over directions, is 0.204. The longitudinal polar modes that screen most lie between 29 and 90 meV. One mean stands for them only roughly.", "Electrons, at Γ: the conductivity mass is 0.38, and α uses ⟨√m⟩² = 0.38. Summed over the polar modes, α is 1.85, and with a mean phonon of 65 meV the length √(ħ/2mω) is 12.4 Å. The polaron is bound by 124 meV, and its mass is 0.54.", "Holes, at the zone-boundary point k = (1, 0, −0.5): the conductivity mass is 3.2, and α uses ⟨√m⟩² = 3.8. Summed over the polar modes, α is 5.73, and with a mean phonon of 66 meV the length √(ħ/2mω) is 3.9 Å. The polaron is bound by 419 meV, and its mass is 57. With the band's anisotropy, the coupling is taken to add to the polaron's mass as α = 7.27 would in a round band. By direction and band, the masses run from about 1.9 to 17 or more, so one mass stands for them only roughly. The polaron's binding and mass are unsure, since so strongly coupled a carrier may well trap itself and hop, which a large polaron's model doesn't describe. None of these numbers for the holes counts as a value, since in r²SCAN another valley at a point near k = (0, 0.53, 0), or a flat stretch of the band, lies within 0.05 eV of their edge, and the model leaves that out."]}, "run_times": {"this_property": ["r²SCAN DFPT Γ-point phonons, permittivity and Born charges with their ground state (13 atoms, 60 k-points, further k-points of its own for the field's response): 25 s on 16 vCPUs (AMD EPYC).", "r²SCAN single point with band energies, 2 runs (13 atoms, 60 k-points, bands at 105 k-points): 6 to 9 s each on 16 vCPUs (AMD EPYC).", "r²SCAN single point with band energies, 3 runs (13 atoms, 60 k-points): from 11 s (bands at 10 k-points) to 12 s (bands at 17 k-points) on 4 vCPUs (AMD EPYC), summing to 35 s.", "Together these used 13 vCPU-minutes."]}}